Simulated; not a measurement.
{"material": "amorphous SiO₂/largely crystalline HfO₂ with an oxide layer of 75% Mo and 25% Pa", "family": "dipole layers between amorphous silica and largely crystalline hafnia", "design": {"dopant": "Pa", "codopant": "Mo", "share": 75}, "added_cations_1e14_per_cm2": {"Mo": 5.44, "Pa": 1.81}, "method": "Learned potentials made this structure. NEP89 quenched the two films, and PET-MAD relaxed them, and then, with every mass set to 25 u, melted the middle of the stack at 5000 K, held it at 3200 K for 4.5 ps, cooled it to 1400 K in 9 ps and then to 100 K, and relaxed it. r²SCAN at 500 eV (PAW, Γ point, dipole correction) then relaxed it for up to 12 steps, towards 0.12 eV/Å. Atoms tagged 0 stayed where the potentials put them, and those tagged 2 moved as one body. The undoped stacks' and crystalline oxides' values were calculated beforehand in the DFT code, with the same PAW files. A threshold shift is the vacuum step of a blank, which is the same stack with a layer of HfO₂, less this stack's.", "check_against_measurements": "This method missed its check: for six elements, differences between mean shifts were 0.32 V off, where 0.25 was allowed and predicting no change gives 0.44. That supports a large change's direction, and not its size. The other quantities are unchecked. No measured shift was compared for Mo. No measured shift was compared for Pa.", "limits": "There is no silicon channel, gate metal or fixed charge, and the layer was put at the interface by hand. The potentials have no explicit long-range electrostatics. PET-MAD's energies favour large dipoles more than r²SCAN's do, so it probably exaggerates differences between layers. The slab's free faces can set its gap. The melt's height is fixed by an assumed volume for each oxide, which the added thickness mostly repeats.", "note": "This is one small glass. Its step scatters from glass to glass by 0.6 to 1.2 V, depending on the layer, so only the mean of many is a prediction. A state's shares are as the DFT code divides it among the atoms, and another division would give other shares.", "zero_of_the_shifts": "The blank only adds HfO₂ to HfO₂, which should shift nothing, yet its vacuum step lies 0.26 ± 0.05 V from that of the stack with no layer, for an unknown cause. So the zero of these shifts is unsure by about that much, and those from the blank were mostly more negative than the measured ones. This layer's mean shift is negative from the blank and positive from the stack with no layer, so the calculation doesn't show which way it moves a threshold.", "threshold_shift_of_all_cells_V": {"mean": -0.238, "standard_error": 0.08, "cells": 124, "mean_from_the_stack_with_no_layer": 0.026}, "r2SCAN": {"vacuum_step_hafnia_less_silica_eV": -1.961, "slab_gap_eV": 1.881, "highest_filled_state_shares": {"O": 0.95, "Si": 0.03, "Hf": 0.0, "Mo": 0.0, "Pa": 0.02}, "lowest_empty_state_shares": {"O": 0.37, "Si": 0.0, "Hf": 0.04, "Mo": 0.58, "Pa": 0.0}, "threshold_shift_V": 0.353, "largest_force_left_eV_per_angstrom": 0.069, "dopants": {"Mo": {"effective_coordination_number": 4.29, "oxygen_bond_angstrom": 1.804, "share_of_its_oxygens_on_Si": 0.21, "share_of_its_oxygens_on_Hf": 0.46}, "Pa": {"effective_coordination_number": 5.57, "oxygen_bond_angstrom": 2.193, "share_of_its_oxygens_on_Si": 0.38, "share_of_its_oxygens_on_Hf": 0.15}}, "Si_O_Si_bridges": 42, "oxygens_on_one_Si": 12, "O_O_bonds": 0}, "structure_from_the_learned_potentials": {"cell_angstrom": [10.5, 10.5, 30.0], "elements": "O O O Si O Si O Si O O O Si Si O Si O Si O O Si O O O Si Si O O O Si Si O Si O Si O Si O Si O Si O O Si O Si O O O O Si O O O O O O O O O O Si O Si O Si O O O O O Si O Hf Hf O Hf O O O O O O Hf O Hf Hf O Hf O Hf O O O O O Hf Hf Hf O O Hf O Hf O O O O Hf Hf O O O Hf O O O Hf O O Hf O O O Hf O O O O O O Hf O Hf O O O Hf O O Hf O O Hf O Mo O O O O Mo Mo O O O O O Mo O Mo O O Pa O O Mo O O O O O Pa O O O O", "tags": "1110100110100011111010010000001110010101011001001011010100111100100011102221121221221211112211121112121211212121221211222122212121112122121212211111111111111111111111111111111", "positions_angstrom": [[2.422, 6.078, 9.791], [3.56, 1.623, 11.459], [4.674, 0.169, 9.628], [3.048, 6.274, 8.28], [5.719, 5.578, 9.518], [3.704, 4.766, 5.815], [3.866, 1.414, 7.325], [3.54, 0.166, 10.781], [3.3, 0.701, 14.472], [5.513, 8.206, 5.2], [6.583, 5.12, 11.921], [8.765, 9.824, 6.133], [5.03, 0.634, 8.142], [2.208, 0.648, 5.376], [4.0, 9.909, 13.692], [6.903, 0.001, 11.219], [5.646, 7.085, 8.85], [0.819, 7.876, 11.122], [8.377, 1.513, 9.686], [8.962, 6.721, 6.324], [2.159, 6.168, 15.139], [8.94, 5.704, 7.604], [10.147, 10.12, 5.288], [1.441, 6.378, 11.046], [7.987, 1.631, 8.119], [7.657, 6.452, 5.353], [0.04, 3.918, 8.761], [5.44, 9.821, 7.25], [5.764, 9.775, 5.644], [8.961, 4.293, 8.4], [3.761, 9.704, 12.078], [7.068, 8.866, 11.059], [0.746, 1.498, 8.719], [3.611, 1.467, 5.725], [2.461, 5.691, 5.212], [7.052, 6.445, 12.781], [8.666, 0.412, 7.322], [7.336, 1.611, 10.943], [1.766, 6.825, 7.459], [1.004, 10.434, 8.893], [6.324, 6.992, 7.397], [8.266, 4.427, 9.866], [3.129, 3.16, 11.28], [6.371, 1.542, 8.192], [6.106, 6.777, 5.792], [8.078, 2.266, 12.212], [8.414, 3.063, 7.47], [5.112, 5.533, 5.389], [2.237, 10.225, 9.938], [1.471, 6.856, 5.85], [6.329, 8.248, 9.744], [10.272, 9.768, 9.679], [4.819, 0.511, 5.048], [2.316, 3.549, 12.622], [8.879, 8.308, 6.729], [4.281, 4.251, 11.161], [3.632, 4.993, 7.435], [3.628, 3.132, 5.402], [3.627, 8.54, 14.457], [0.012, 2.655, 11.1], [10.14, 8.97, 11.062], [6.522, 7.902, 12.284], [1.202, 9.896, 5.795], [1.726, 8.403, 5.315], [5.81, 4.399, 10.679], [1.096, 9.805, 7.399], [4.09, 7.516, 8.478], [7.354, 10.024, 5.316], [6.217, 2.798, 10.552], [2.274, 3.234, 9.923], [0.739, 2.813, 9.663], [10.402, 6.494, 5.582], [4.16, 9.353, 24.518], [9.417, 9.348, 24.53], [5.307, 0.6, 24.952], [2.979, 9.498, 20.843], [1.603, 4.134, 21.236], [0.381, 2.348, 23.133], [7.751, 0.804, 18.821], [5.633, 5.852, 23.133], [5.303, 4.102, 24.947], [7.005, 7.583, 21.382], [4.156, 5.849, 24.517], [8.163, 2.348, 22.947], [5.783, 7.67, 18.572], [1.498, 0.6, 23.415], [9.559, 9.336, 17.641], [9.22, 7.26, 17.644], [0.873, 7.734, 17.201], [8.5, 1.767, 20.551], [0.384, 9.349, 23.135], [8.158, 5.851, 22.946], [4.405, 7.32, 17.232], [8.97, 5.951, 16.153], [6.852, 5.701, 19.061], [1.493, 7.598, 23.411], [5.749, 0.412, 19.521], [0.509, 4.226, 18.965], [9.706, 7.532, 21.295], [2.867, 0.604, 24.89], [7.684, 10.076, 17.042], [0.06, 7.594, 24.945], [2.859, 5.794, 20.71], [5.303, 7.6, 24.948], [3.996, 0.961, 20.198], [6.858, 0.485, 21.22], [8.121, 0.6, 24.908], [2.894, 7.754, 16.076], [4.158, 2.349, 24.52], [0.201, 4.58, 13.915], [2.906, 5.846, 22.928], [5.88, 9.712, 17.941], [1.494, 4.098, 23.413], [2.912, 9.36, 22.93], [0.377, 1.469, 14.588], [5.638, 9.352, 23.138], [2.648, 2.361, 20.754], [4.165, 3.949, 20.755], [2.864, 4.101, 24.886], [9.415, 2.345, 24.53], [0.378, 5.847, 23.13], [9.592, 5.847, 19.052], [8.118, 7.6, 24.903], [6.748, 4.1, 23.429], [0.06, 4.096, 24.947], [2.609, 9.638, 16.964], [2.911, 2.347, 22.929], [1.946, 2.686, 18.926], [2.864, 7.602, 24.88], [1.794, 0.629, 21.357], [8.611, 9.077, 20.97], [9.639, 0.286, 20.818], [9.412, 5.846, 24.529], [9.535, 3.319, 20.039], [8.117, 4.099, 24.903], [8.167, 9.357, 22.947], [8.342, 6.186, 20.715], [0.064, 0.597, 24.95], [2.254, 7.651, 21.231], [6.753, 0.601, 23.432], [1.456, 9.454, 19.428], [5.637, 2.35, 23.139], [6.748, 7.601, 23.43], [4.653, 6.128, 19.764], [5.092, 1.414, 15.222], [4.796, 9.003, 20.008], [6.559, 4.465, 16.608], [7.378, 8.012, 16.97], [8.629, 8.441, 11.017], [0.998, 9.563, 17.743], [7.551, 5.089, 15.383], [2.226, 6.137, 12.481], [3.991, 1.822, 16.688], [8.06, 7.979, 19.311], [2.667, 3.714, 15.129], [0.186, 5.377, 11.097], [5.76, 4.425, 19.894], [0.569, 0.79, 17.371], [1.879, 4.893, 13.859], [5.327, 2.813, 14.331], [0.471, 3.701, 17.032], [9.183, 4.148, 11.927], [6.63, 1.086, 16.139], [6.989, 4.309, 21.226], [10.238, 10.378, 14.234], [10.239, 9.931, 12.425], [8.635, 6.155, 12.815], [8.708, 10.179, 15.117], [5.942, 2.854, 19.137], [5.52, 10.406, 14.069], [1.856, 2.302, 16.417], [0.795, 9.276, 15.021], [1.878, 5.644, 19.066], [6.491, 6.213, 14.311], [8.162, 3.786, 14.446]]}, "structure_after_r2SCAN": {"cell_angstrom": [10.5, 10.5, 30.0], "elements": "O O O Si O Si O Si O O O Si Si O Si O Si O O Si O O O Si Si O O O Si Si O Si O Si O Si O Si O Si O O Si O Si O O O O Si O O O O O O O O O O Si O Si O Si O O O O O Si O Hf Hf O Hf O O O O O O Hf O Hf Hf O Hf O Hf O O O O O Hf Hf Hf O O Hf O Hf O O O O Hf Hf O O O Hf O O O Hf O O Hf O O O Hf O O O O O O Hf O Hf O O O Hf O O Hf O O Hf O Mo O O O O Mo Mo O O O O O Mo O Mo O O Pa O O Mo O O O O O Pa O O O O", "tags": "1110100110100011111010010000001110010101011001001011010100111100100011102221121221221211112211121112121211212121221211222122212121112122121212211111111111111111111111111111111", "positions_angstrom": [[2.427, 6.037, 9.78], [3.601, 1.614, 11.434], [4.658, 0.136, 9.608], [3.048, 6.274, 8.28], [5.742, 5.581, 9.497], [3.704, 4.766, 5.815], [3.866, 1.414, 7.325], [3.526, 0.159, 10.754], [3.424, 0.66, 14.453], [5.513, 8.206, 5.2], [6.634, 5.11, 11.879], [8.765, 9.824, 6.133], [5.03, 0.634, 8.142], [2.208, 0.648, 5.376], [4.083, 9.879, 13.633], [6.899, -0.008, 11.189], [5.647, 7.088, 8.841], [0.824, 7.861, 11.054], [8.396, 1.495, 9.675], [8.962, 6.721, 6.324], [2.325, 6.071, 15.073], [8.94, 5.704, 7.604], [10.147, 10.12, 5.288], [1.432, 6.36, 11.012], [7.987, 1.631, 8.119], [7.657, 6.452, 5.353], [0.04, 3.918, 8.761], [5.44, 9.821, 7.25], [5.764, 9.775, 5.644], [8.961, 4.293, 8.4], [3.757, 9.688, 12.038], [7.07, 8.86, 11.046], [0.693, 1.495, 8.718], [3.611, 1.467, 5.725], [2.461, 5.691, 5.212], [7.03, 6.442, 12.77], [8.666, 0.412, 7.322], [7.345, 1.591, 10.918], [1.766, 6.825, 7.459], [0.978, 10.437, 8.875], [6.324, 6.992, 7.397], [8.269, 4.41, 9.871], [3.172, 3.142, 11.21], [6.371, 1.542, 8.192], [6.106, 6.777, 5.792], [8.108, 2.251, 12.166], [8.414, 3.063, 7.47], [5.112, 5.533, 5.389], [2.192, 10.255, 9.947], [1.471, 6.856, 5.85], [6.343, 8.246, 9.731], [10.234, 9.715, 9.588], [4.819, 0.511, 5.048], [2.325, 3.54, 12.524], [8.879, 8.308, 6.729], [4.319, 4.238, 11.116], [3.632, 4.993, 7.435], [3.628, 3.132, 5.402], [3.773, 8.481, 14.366], [0.021, 2.694, 11.101], [10.148, 8.948, 10.983], [6.511, 7.897, 12.268], [1.202, 9.896, 5.795], [1.726, 8.403, 5.315], [5.852, 4.391, 10.635], [1.096, 9.805, 7.399], [4.09, 7.516, 8.478], [7.354, 10.024, 5.316], [6.24, 2.786, 10.526], [2.293, 3.193, 9.868], [0.739, 2.81, 9.653], [10.402, 6.494, 5.582], [4.431, 9.223, 24.29], [9.688, 9.218, 24.302], [5.577, 0.47, 24.724], [3.222, 9.372, 20.612], [1.859, 4.011, 21.005], [0.651, 2.218, 22.906], [7.997, 0.678, 18.602], [5.903, 5.722, 22.905], [5.574, 3.972, 24.719], [7.282, 7.46, 21.157], [4.427, 5.719, 24.289], [8.433, 2.218, 22.719], [6.026, 7.575, 18.363], [1.768, 0.47, 23.188], [9.748, 9.233, 17.435], [9.458, 7.144, 17.422], [1.062, 7.643, 17.026], [8.742, 1.641, 20.321], [0.654, 9.219, 22.907], [8.429, 5.721, 22.718], [4.592, 7.254, 17.098], [9.12, 5.845, 15.959], [7.122, 5.57, 18.826], [1.763, 7.468, 23.184], [5.987, 0.31, 19.312], [0.745, 4.121, 18.795], [9.978, 7.39, 21.092], [3.137, 0.474, 24.663], [7.885, 9.983, 16.831], [0.33, 7.464, 24.717], [3.134, 5.668, 20.472], [5.573, 7.47, 24.721], [4.22, 0.836, 19.942], [7.111, 0.396, 21.01], [8.392, 0.47, 24.681], [3.061, 7.669, 15.967], [4.428, 2.219, 24.292], [0.247, 4.602, 13.824], [3.176, 5.716, 22.7], [6.089, 9.621, 17.724], [1.765, 3.968, 23.185], [3.182, 9.23, 22.702], [0.567, 1.396, 14.492], [5.908, 9.223, 22.91], [2.909, 2.239, 20.519], [4.424, 3.825, 20.508], [3.134, 3.971, 24.658], [9.685, 2.215, 24.302], [0.648, 5.717, 22.902], [9.861, 5.735, 18.826], [8.388, 7.47, 24.675], [7.019, 3.97, 23.201], [0.33, 3.967, 24.72], [2.78, 9.583, 16.805], [3.181, 2.217, 22.701], [2.201, 2.559, 18.694], [3.134, 7.472, 24.653], [2.06, 0.51, 21.14], [8.894, 8.935, 20.747], [9.889, 0.178, 20.6], [9.683, 5.716, 24.301], [9.75, 3.248, 19.89], [8.387, 3.969, 24.675], [8.437, 9.227, 22.719], [8.608, 6.05, 20.484], [0.335, 0.467, 24.722], [2.531, 7.52, 21.009], [7.023, 0.471, 23.204], [1.648, 9.312, 19.264], [5.908, 2.22, 22.911], [7.018, 7.471, 23.202], [4.932, 6.006, 19.554], [5.299, 1.38, 15.094], [5.063, 8.898, 19.819], [6.71, 4.394, 16.476], [7.578, 7.899, 16.799], [8.633, 8.434, 11.043], [1.174, 9.486, 17.586], [7.645, 5.055, 15.226], [2.243, 6.145, 12.435], [4.232, 1.82, 16.569], [8.348, 7.828, 19.111], [2.719, 3.594, 15.001], [0.16, 5.38, 11.088], [6.031, 4.304, 19.644], [0.726, 0.704, 17.271], [1.933, 4.858, 13.775], [5.492, 2.773, 14.182], [0.689, 3.572, 16.891], [9.174, 4.148, 11.922], [6.849, 1.046, 15.967], [7.21, 4.205, 21.01], [10.404, 10.327, 14.09], [10.347, 9.969, 12.282], [8.608, 6.145, 12.898], [8.858, 10.089, 14.933], [6.204, 2.694, 18.943], [5.623, 10.37, 13.925], [2.09, 2.17, 16.292], [0.96, 9.187, 14.817], [2.143, 5.527, 18.842], [6.438, 6.159, 14.279], [8.236, 3.742, 14.281]]}, "run_times": ["melt and quench of 2 cells with the learned potential PET-MAD, 64 runs (175 atoms): 2,319 to 5,600 s each on 4 vCPUs (AMD EPYC, Intel Xeon).", "r²SCAN relaxation, 127 runs (175 atoms): 278 to 2,631 s each on 16 vCPUs (AMD EPYC, Intel Xeon).", "HSE06 single point, 4 runs (175 atoms): 526 to 1,227 s each on 16 vCPUs (AMD EPYC, Intel Xeon)."]}